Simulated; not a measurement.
{"formula": "Mg2Ag3In", "space_group": "C2/c", "property": "optical response and colour of a metal", "method": {"name": "r²SCAN", "program": "dft", "known_error": "In our tests on 21 metals, its reflectance near 633 nm missed the measured one by 4 percentage points in the median, but by 19 to 28 in copper, TiN and AuAl₂, and in an earlier test by 38 in VN."}, "notes": ["The spectrum is that of independent particles, without local fields or spin–orbit coupling. The free electrons' damping isn't calculated, but taken as 0.1 eV. The transitions between bands are smeared by 0.1 eV, and their lifetimes, which would smooth peaks and dips, are left out.", "A reflectance is a flat surface's at normal incidence, and the colour is that of its mirror reflection in daylight. They and ε are means over polarisations. The film is free-standing and has that mean ε, and the sunlight is AM1.5G. The sphere is far smaller than the wavelength, and a value for a range is a mean over photon energy.", "r²SCAN puts the filled d bands of Ag too high, so any transitions from them begin too low, in a true metal by some tenths of an eV.", "The lowest plasmon is taken as the first energy at which ε₁ rises through zero with an ε₂ under 2, or under 5 if that zero is sharp. The strongest peak of energy loss can lie far higher. Over 8 eV ε₁ often grazes zero, so the plasmon can be many eV wide, and another zero could have counted. Its energy hasn't been tested against measurement."], "caution": "The crystal's structure or ground state is in some doubt; see the notes after the results.", "structure": {"cell": {"a": 14.534, "b": 5.816, "c": 5.325, "beta": 93.92}, "sites": [["Mg", "8f", 0.1687, 0.1264, 0.0913], ["Ag", "4e", 0, 0.8826, 0.25], ["Ag", "8f", 0.1683, 0.3712, 0.5852], ["In", "4e", 0, 0.3741, 0.25]], "relaxed_in": "r²SCAN", "starting_structure": "a calculated one from the Alexandria database"}, "values": {"unscreened_plasma_energy_of_free_electrons_eV": 5.82, "least_unscreened_plasma_energy_over_polarisations_eV": 5.25, "polarisation_of_plasmon_and_onset": "in the direction in which the crystal conducts best", "lowest_plasmon_eV": 9.21, "interband_onset_eV": null, "reflectance_percent": {"450 nm": 75, "550 nm": 78, "633 nm": 77, "650 nm": 77}, "permittivity_at_633_nm": {"ε1": -22, "ε2": 20}, "interband_ε2": {"0.5 eV": 148, "0.75 eV": 60, "1 eV": 43, "1.25 eV": 33, "1.5 eV": 29, "2 eV": 19, "3 eV": 7.4, "5 eV": 2.1}, "plasmonic_quality_−ε1/ε2_at_633_nm": 1.1, "colour_CIELAB": {"L*": 91, "a*": -1, "b*": 2, "C*": 2}, "sunlight_absorbed_by_an_opaque_piece_percent": 21, "daylight_through_a_10_nm_film_percent": 20, "width_of_hyperbolic_range_eV": 0.0, "absorption_of_a_small_sphere_in_water_um2_per_um3": {"400 to 700 nm": 11, "700 to 1350 nm": 2.7}, "mean_interband_ε2_from_800_to_2500_nm": 52}, "ground_state": {"method": "r²SCAN", "program": "dft", "energy_above_hull_meV_per_atom": 62, "magnetic_order": "none"}, "notes_on_the_results": {"notes": ["The free electrons' plasma energy is 5.82 eV (6.2 along b, 6.0 at 41° from a and 5.3 at 37° from c). The plasmon is given for light polarised in the direction in which the crystal conducts best. With the transitions between bands, the lowest plasmon lies at 9.21 eV, where that polarisation's ε₁ rises through zero and ε₂, with the free electrons' part, is 1.4.", "For light polarised in the direction in which the crystal conducts best, the ε₂ of the transitions between bands is already over 1 at 0.3 eV, the lowest energy that is looked at, so no onset is given. A clear window, in which it stays under 1 just above the plasmon, is looked for only where the plasmon lies under 5 eV.", "At 633 nm, depending on the polarisation, the reflectance runs from 74 to 79%, a contrast of 5 points.", "Between 0.5 and 5 eV, a small sphere of it in water absorbs with its most prominent peak at 4.62 eV, where its cross-section for each volume is 262 μm² per μm³ and ε is −3.4 + 1.6i for the polarisation that absorbs most. The sphere's plasmon needs ε₁ near −3.5 and a small ε₂.", "The remaining notes are on the crystal's structure and ground state.", "Another structure of this formula, one built by analogy with a form of Y₃Mg₂In, in space group P-3m1, lies 62 meV per atom below the crystal."]}, "run_times": {"this_property": ["r²SCAN single point with independent-particle optics (12 atoms, 270 k-points, 135-point k-mesh for the optics, 158 bands, k·p interpolation between the k-points): 93 s on 16 vCPUs (Intel Xeon)."]}}